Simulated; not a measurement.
{"formula": "Rb2Ag2SrBr6", "space_group": "C2/m", "property": "relaxed structure and formation energy", "method": {"name": "r²SCAN+rVV10", "program": "dft"}, "notes": ["A learned potential took the relaxation's first steps, and DFT finished it. No distortion of lower symmetry was looked for, except any that an order of spins or orbitals brings, so the crystal may be unstable against one.", "The hull is built from a list of measured and predicted phases of these elements, in the same method. Most of those were relaxed by a learned potential and then loosely by DFT, which in a few left the potential's cell as it was.", "In our tests the cohesive energies of 22 transition metals missed by 0.4 eV per atom on average, and a compound carries its elements' errors in proportion.", "A label such as Br1 counts that element's sites, in the structure's order.", "The formation energy is relative to bcc Rb, fcc Ag, fcc Sr (ferromagnetic in r²SCAN+rVV10, unlike the real metal; the moments lower that metal by about 8 meV per Sr atom) and solid Br₂.", "Our list of phases has no other structure of this formula, so none was compared.", "r²SCAN+rVV10 puts Cu's and Ag's filled d levels too high, so such a compound's gap is typically 1 to 2 eV too narrow, and can close."], "values": {"formation_energy_eV_per_atom": -1.479, "energy_above_hull_meV_per_atom": 80, "cohesive_energy_eV_per_atom": 3.19, "band_gap_eV": 3.0, "gap_is_direct": false, "least_direct_gap_eV": 3.13, "density_g_per_cm3": 4.08, "volume_Å3_per_atom": 35.28, "magnetic_order": "none", "dimensions_of_bonding": 3, "is_polar": false, "nearest_neighbours_Å": {"Ag–Br": 2.56, "Sr–Br": 3.01, "Rb–Br": 3.39}, "neighbours": {"Rb": "7 Br (5 at 3.39 to 3.47 and 2 at 4.14 Å) and 1 Ag at 4.11 Å [1 more Br at 4.34 Å]", "Ag": "5 Br (1 at 2.56, 2 at 2.67 and 2 at 3.44 Å) and 1 Ag at 2.80 Å", "Sr": "6 Br (4 at 3.01 and 2 at 3.02 Å) [SrBr₆ octahedron, angles 84 to 96°]", "Br1": "1 Ag at 2.56 Å, 1 Sr at 3.02 Å and 3 Rb (1 at 3.39 and 2 at 4.14 Å)", "Br2": "2 Ag at 2.67 and 3.44 Å, 1 Sr at 3.01 Å and 2 Rb at 3.43 and 3.47 Å"}, "lowest_mixture_of_other_formulas": [{"formula": "Rb2AgBr3", "space_group": "Pnma", "share_of_atoms": 0.409, "formation_energy_eV_per_atom": -1.481, "structure_is_from": "the Materials Project"}, {"formula": "RbSr2Br5", "space_group": "P2_1/c", "share_of_atoms": 0.364, "formation_energy_eV_per_atom": -2.347, "structure_is_from": "the Materials Project"}, {"formula": "AgBr", "space_group": "Fm-3m", "share_of_atoms": 0.227, "formation_energy_eV_per_atom": -0.436, "structure_is_from": "the Materials Project"}], "energy_above_that_mixture_meV_per_atom": 80}, "structure": {"cell": {"a": 14.615, "b": 7.857, "c": 7.72, "beta": 118.89}, "sites": [["Rb", "4i", 0.2434, 0, 0.6923], ["Ag", "4i", 0.4295, 0, 0.2965], ["Sr", "2a", 0, 0, 0], ["Br", "4i", 0.2291, 0, 0.1177], ["Br", "8j", 0.064, 0.2567, 0.3277]], "relaxed_in": "r²SCAN+rVV10", "before_relaxation": {"source": "a calculated one from the Alexandria database", "space_group": "C2/m", "cell": {"a": 14.372, "b": 8.232, "c": 8.238, "beta": 119.11}, "sites": [["Rb", "4i", 0.2358, 0, 0.6885], ["Ag", "4i", 0.443, 0, 0.2909], ["Sr", "2a", 0, 0, 0], ["Br", "4i", 0.2352, 0, 0.106], ["Br", "8j", 0.0647, 0.2472, 0.3161]]}}, "notes_on_the_results": {"notes": ["Through its 5 Br, Ag shares a face with 1 Ag, and corners with 5 Sr. Through its 6 Br, Sr shares corners with 10 Ag. That count leaves out Rb.", "No moments survive from a start with parallel spins.", "The band gap is indirect, from the zone-boundary point k = (0, 0, 0.5) to Γ. The least direct gap lies at Γ. Here k is in the reciprocal axes of the conventional cell."], "on_the_method": {"known_error": "On compounds with a large volume per atom in our tests, it missed measured formation enthalpies by 0.06 eV per atom and volumes by 1.7% on average. Its competing phases and elements may have used any of our builds. Put on one zero, their energies agreed within 0.13 meV per atom in nine of ten, but about one magnetic run in fifty ended in another state."}}, "run_times": {"relaxation_and_ground_state": ["The learned potential PET-MAD, first guess at the structure, which DFT may not use (11 atoms): 16 s on 4 vCPUs (AMD EPYC).", "r²SCAN+rVV10 single point (11 atoms, 24 k-points, spin-polarised): 20 s on 4 vCPUs (Intel Xeon).", "r²SCAN+rVV10 relaxation, 2 runs (11 atoms): 11 s (120 k-points, 2 steps) and 18 s (24 k-points, 7 steps) on 16 vCPUs (Intel Xeon).", "r²SCAN+rVV10 single point with band energies (11 atoms, 3×3×3 k-mesh, bands at 66 k-points): 14 s on 16 vCPUs (Intel Xeon).", "r²SCAN+rVV10 single point with band energies (11 atoms, 3×3×3 k-mesh, bands at 21 k-points): 17 s on 4 vCPUs (Intel Xeon).", "Together these used 15 vCPU-minutes."]}}